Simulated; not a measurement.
{"series": "Core levels after adsorption of H2S on monoclinic HfO₂(001)", "what_changes": "how the surface is ended", "about": "These values are gathered from the members' own records, and the series may have further members that aren't given here. A pair of members is compared in the methods that have both. The methods disagree on it if two put it in opposite orders, each by more than any stated margin, and it's otherwise too close to tell if one is within that margin. Signs are counted likewise. A percentage is null where the mean size is within the margin. Agreement between methods doesn't show that they're right.", "quantities": [{"quantity": "S 2p3/2 binding energy from the clean face's vacuum level, in eV", "methods_and_checks": ["Plane-wave PAW DFT in VASP 6.6.1, as the difference of total energies with and without a core hole, corrected on a surface for the hole's periodic images. Each functional takes the same structure, which r²SCAN+rVV10 in our DFT code relaxed, mostly from a learned potential's proposal. Each element's binding energies are tied to one measured line, so the functionals' agreement on their size shows little, and it's their changes between members that test them. The runs have a frozen core, and on our test molecules r²SCAN's 2p shifts of Al, Si, P and S were on average 6 to 7% larger than all-electron PySCF's, by up to 0.6 eV, and some metals' were off by as large a share or more. A small shift whose initial- and final-state parts nearly cancel can be off by a larger one. A member with unlike atoms of an element gives the sort that its note names. Unless the quantity names an element, that atom can be of another element from one member to the next, as the one that binds comes first. Outside metals each face has its own zero, its vacuum level, so a change of binding energy between faces includes that of their potentials, and spectra wouldn't show it as it stands. Members can differ in their site and coverage, and their own records have the known errors."], "members": [{"member": "bare monoclinic HfO₂(001)", "note": "2p3/2 of S in H2S, bonded to 2 H, and to Hf of the surface; its sort is unchecked against measurements", "r²SCAN": 169.49, "HSE06": 169.58, "PBEsol": 169.41}, {"member": "fluorinated monoclinic HfO₂(001), with 7.6 bridging F per nm²", "note": "2p3/2 of S in H2S, bonded to 2 H, and to Hf of the surface; its sort is unchecked against measurements", "r²SCAN": 169.86, "HSE06": 169.93, "PBEsol": 169.77}, {"member": "aminated monoclinic HfO₂(001), with 3.8 bridging NH₂ and 3.8 bridging OH per nm²", "note": "2p3/2 of S in H2S, bonded to 2 H, and to Hf of the surface; its sort is unchecked against measurements", "r²SCAN": 168.46, "HSE06": 168.51, "PBEsol": 168.37}, {"member": "hydroxylated monoclinic HfO₂(001), with 7.6 bridging OH per nm²", "note": "2p3/2 of S in H2S, bonded to 2 H, and to Hf of the surface; its sort is unchecked against measurements", "r²SCAN": 168.82, "HSE06": 168.89, "PBEsol": 168.72}], "agreement": {"margin": 0.1, "all methods": {"on_each_member's_sign": {"agree": 4, "disagree": 0}, "on_each_pair's_order": {"agree": 6, "disagree": 0}}, "HSE06 against r²SCAN": {"on_each_member's_sign": {"agree": 4, "disagree": 0}, "on_each_pair's_order": {"agree": 6, "disagree": 0}, "mean_difference": 0.07, "mean_absolute_difference_as_percent_of_the_mean_size": 0.0, "mean_absolute_difference_in_changes_between_members_as_percent_of_their_mean_size": 2.5}, "PBEsol against r²SCAN": {"on_each_member's_sign": {"agree": 4, "disagree": 0}, "on_each_pair's_order": {"agree": 6, "disagree": 0}, "mean_difference": -0.09, "mean_absolute_difference_as_percent_of_the_mean_size": 0.1, "mean_absolute_difference_in_changes_between_members_as_percent_of_their_mean_size": 1.2}}}, {"quantity": "shift from free H2S's S bonded to 2 H, in eV", "methods_and_checks": ["Plane-wave PAW DFT in VASP 6.6.1, as the difference of total energies with and without a core hole, corrected on a surface for the hole's periodic images. Each functional takes the same structure, which r²SCAN+rVV10 in our DFT code relaxed, mostly from a learned potential's proposal. Each element's binding energies are tied to one measured line, so the functionals' agreement on their size shows little, and it's their changes between members that test them. The runs have a frozen core, and on our test molecules r²SCAN's 2p shifts of Al, Si, P and S were on average 6 to 7% larger than all-electron PySCF's, by up to 0.6 eV, and some metals' were off by as large a share or more. A small shift whose initial- and final-state parts nearly cancel can be off by a larger one. A member with unlike atoms of an element gives the sort that its note names. Unless the quantity names an element, that atom can be of another element from one member to the next, as the one that binds comes first. Outside metals each face has its own zero, its vacuum level, so a change of binding energy between faces includes that of their potentials, and spectra wouldn't show it as it stands. Members can differ in their site and coverage, and their own records have the known errors."], "members": [{"member": "bare monoclinic HfO₂(001)", "note": "2p3/2 of S in H2S, bonded to 2 H, and to Hf of the surface; counted from free H2S's S bonded to 2 H; its sort is unchecked against measurements", "r²SCAN": -0.71, "HSE06": -0.62, "PBEsol": -0.79}, {"member": "fluorinated monoclinic HfO₂(001), with 7.6 bridging F per nm²", "note": "2p3/2 of S in H2S, bonded to 2 H, and to Hf of the surface; counted from free H2S's S bonded to 2 H; its sort is unchecked against measurements", "r²SCAN": -0.34, "HSE06": -0.27, "PBEsol": -0.43}, {"member": "aminated monoclinic HfO₂(001), with 3.8 bridging NH₂ and 3.8 bridging OH per nm²", "note": "2p3/2 of S in H2S, bonded to 2 H, and to Hf of the surface; counted from free H2S's S bonded to 2 H; its sort is unchecked against measurements", "r²SCAN": -1.74, "HSE06": -1.69, "PBEsol": -1.83}, {"member": "hydroxylated monoclinic HfO₂(001), with 7.6 bridging OH per nm²", "note": "2p3/2 of S in H2S, bonded to 2 H, and to Hf of the surface; counted from free H2S's S bonded to 2 H; its sort is unchecked against measurements", "r²SCAN": -1.38, "HSE06": -1.31, "PBEsol": -1.48}], "agreement": {"margin": 0.1, "all methods": {"on_each_member's_sign": {"agree": 4, "disagree": 0}, "on_each_pair's_order": {"agree": 6, "disagree": 0}}, "HSE06 against r²SCAN": {"on_each_member's_sign": {"agree": 4, "disagree": 0}, "on_each_pair's_order": {"agree": 6, "disagree": 0}, "mean_difference": 0.07, "mean_absolute_difference_as_percent_of_the_mean_size": 6.7, "mean_absolute_difference_in_changes_between_members_as_percent_of_their_mean_size": 2.5}, "PBEsol against r²SCAN": {"on_each_member's_sign": {"agree": 4, "disagree": 0}, "on_each_pair's_order": {"agree": 6, "disagree": 0}, "mean_difference": -0.09, "mean_absolute_difference_as_percent_of_the_mean_size": 8.6, "mean_absolute_difference_in_changes_between_members_as_percent_of_their_mean_size": 1.2}}}, {"quantity": "shift from the substrate's own line, of a surface atom that the species has changed, in eV", "methods_and_checks": ["Plane-wave PAW DFT in VASP 6.6.1, as the difference of total energies with and without a core hole, corrected on a surface for the hole's periodic images. Each functional takes the same structure, which r²SCAN+rVV10 in our DFT code relaxed, mostly from a learned potential's proposal. Each element's binding energies are tied to one measured line, so the functionals' agreement on their size shows little, and it's their changes between members that test them. The runs have a frozen core, and on our test molecules r²SCAN's 2p shifts of Al, Si, P and S were on average 6 to 7% larger than all-electron PySCF's, by up to 0.6 eV, and some metals' were off by as large a share or more. A small shift whose initial- and final-state parts nearly cancel can be off by a larger one. A member with unlike atoms of an element gives the sort that its note names. Unless the quantity names an element, that atom can be of another element from one member to the next, as the one that binds comes first. Outside metals each face has its own zero, its vacuum level, so a change of binding energy between faces includes that of their potentials, and spectra wouldn't show it as it stands. Members can differ in their site and coverage, and their own records have the known errors."], "members": [{"member": "bare monoclinic HfO₂(001)", "note": "4f7/2 of surface Hf bonded to 5 O, and to S of the species; its sort is unchecked against measurements", "r²SCAN": -0.01, "HSE06": -0.01, "PBEsol": 0.0}, {"member": "fluorinated monoclinic HfO₂(001), with 7.6 bridging F per nm²", "note": "4f7/2 of surface Hf bonded to 4 O and 2 F, and to S of the species; its sort is unchecked against measurements", "r²SCAN": 0.05, "HSE06": 0.05, "PBEsol": 0.06}, {"member": "aminated monoclinic HfO₂(001), with 3.8 bridging NH₂ and 3.8 bridging OH per nm²", "note": "4f7/2 of surface Hf bonded to 5 O and N, and to S of the species; its sort is unchecked against measurements", "r²SCAN": -0.19, "HSE06": -0.19, "PBEsol": -0.18}, {"member": "hydroxylated monoclinic HfO₂(001), with 7.6 bridging OH per nm²", "note": "4f7/2 of surface Hf bonded to 6 O, and to S of the species; its sort is unchecked against measurements", "r²SCAN": -0.01, "HSE06": -0.01, "PBEsol": -0.01}], "agreement": {"margin": 0.1, "all methods": {"on_each_member's_sign": {"agree": 1, "disagree": 0, "too_close_to_tell": 3}, "on_each_pair's_order": {"agree": 3, "disagree": 0, "too_close_to_tell": 3}}, "HSE06 against r²SCAN": {"on_each_member's_sign": {"agree": 1, "disagree": 0, "too_close_to_tell": 3}, "on_each_pair's_order": {"agree": 3, "disagree": 0, "too_close_to_tell": 3}, "mean_difference": 0.0, "mean_absolute_difference_as_percent_of_the_mean_size": null, "mean_absolute_difference_in_changes_between_members_as_percent_of_their_mean_size": 0.0}, "PBEsol against r²SCAN": {"on_each_member's_sign": {"agree": 1, "disagree": 0, "too_close_to_tell": 3}, "on_each_pair's_order": {"agree": 3, "disagree": 0, "too_close_to_tell": 3}, "mean_difference": 0.0075, "mean_absolute_difference_as_percent_of_the_mean_size": null, "mean_absolute_difference_in_changes_between_members_as_percent_of_their_mean_size": 4.2}}}]}